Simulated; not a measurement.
{"formula": "CaMgIn", "space_group": "P6_3/mmc", "property": "Bader charges", "method": {"name": "r²SCAN, with Bader's analysis of the density", "program": "our DFT code", "known_error": "In our tests on over 100 crystals, our DFT code's and VASP's mean charges of an element differed by 0.01 e in the median, and by about 0.3 e at most, in perchlorates, where our DFT code's match a calculation with all the electrons."}, "notes": ["A Bader charge is not an oxidation state: in a salt it's usually smaller, and in an alloy it also counts how the atoms share the space.", "Our own script averages the atoms' charges, and gives any maximum of the density on a bond between two like atoms of a non-metal or metalloid to those atoms.", "Electrons between the atoms, as in an electride, count as an atom's unless the density has a maximum there."], "structure": {"cell": {"a": 5.057, "c": 7.274}, "sites": [["Ca", "2a", 0, 0, 0], ["Mg", "2c", "1/3", "2/3", 0.25], ["In", "2d", "1/3", "2/3", 0.75]], "relaxed_in": "r²SCAN", "starting_structure": "a calculated one from the Alexandria database"}, "values": {"mean_charges_e": {"Ca": 1.3, "Mg": 1.17, "In": -2.48}, "mean_basin_volumes_Å3": {"Ca": 16.1, "Mg": 11.6, "In": 52.9}}, "ground_state": {"method": "r²SCAN", "program": "our DFT code", "energy_above_hull_meV_per_atom": 17, "magnetic_order": "none"}, "notes_on_the_results": {"notes": ["The remaining notes are on the crystal's structure and ground state.", "The crystal lies 17 meV per atom above another structure of this formula, one from OQMD in space group P-62m."]}, "run_times": {"this_property": ["Our DFT code, r²SCAN single point with Bader charges (6 atoms, 700 k-points): 22 s on 4 vCPUs (Intel Xeon)."]}}